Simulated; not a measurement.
{"formula": "URhSn", "space_group": "P-62m", "property": "altermagnetism and spin splitting", "method": {"name": "r²SCAN", "program": "dft", "known_error": "Its classing of a given order agreed with a second analysis for all 137 antiferromagnets in our tests, so it is as sure as the calculated order and structure."}, "notes": ["The values leave out spin–orbit coupling.", "The remaining notes are on the crystal's structure and ground state.", "A partly filled 5f shell has several states in r²SCAN, and a calculation can end in one that is up to 0.1 eV per atom above the lowest, with another gap and another ranking of the magnetic orders. In our tests, r²SCAN's volumes for metals with moments on uranium ran from 4% too small to 7% too large.", "The moments on uranium are the spins alone, without the orbital moment, which opposes the spin and is usually as large or larger. The real moments on uranium, and their order, may be quite different, and in many such metals they vanish.", "DFT can miss strong correlation in the 5f bands of uranium, so the real states at the Fermi level may be quite different.", "r²SCAN can give a metal moments that are too large, or that the real one lacks, and can choose the wrong order."], "caution": "The crystal's structure or ground state is in some doubt; see the notes after the results.", "structure": {"cell": {"a": 7.388, "c": 4.072}, "sites": [["U", "3f", 0.4153, 0, 0], ["Rh", "1a", 0, 0, 0], ["Rh", "2d", "1/3", "2/3", 0.5], ["Sn", "3g", 0.7487, 0, 0.5]], "relaxed_in": "r²SCAN", "starting_structure": "a calculated one from the Materials Project"}, "values": {"is_altermagnet": false, "largest_spin_moment_within_a_sphere_μB": 2.31}, "measured": ["Measured: ordered moment 2.1 μB (for U, by neutron scattering)."], "ground_state": {"method": "r²SCAN", "program": "dft", "energy_above_hull_meV_per_atom": 0, "magnetic_order": "antiferromagnetic", "kind_of_order_is_decided_in_this_method": false}, "notes_on_the_results": {"notes": ["In the calculated order, spins are opposed in 2/3 of the U–U pairs at 3.85 Å and in all at 4.07 Å. The real crystal's pattern can be another.", "It isn't an altermagnet, since a translation takes one spin's atoms to the other's, which makes the two spins' bands the same at every k-point. None of the orders that were searched is one.", "The remaining notes are on the crystal's structure and ground state.", "Learned potentials relaxed some other structures of this formula and put them higher, and DFT didn't calculate them, so one may still be lower.", "The magnetic order is undecided, since the lowest states are too close to rank with confidence.", "In its magnetic order, a distortion strains the crystal by up to 0.2%, which is averaged out in the structure that is given."]}}